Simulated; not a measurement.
{"formula": "NbPt4Be3", "space_group": "P4/mmm", "property": "relaxed structure and formation energy", "method": {"name": "r²SCAN", "program": "our DFT code", "known_error": "On alloys and other crystals with few anions or none in our tests, it missed measured formation enthalpies by 0.05 eV per atom and volumes by 1.5% on average. Its competing phases and elements may have used any of our builds. Put on one zero, their energies agreed within 0.13 meV per atom in nine of ten, but about one magnetic run in fifty ended in another state."}, "notes": ["A learned potential took the relaxation's first steps, and DFT finished it. No distortion of lower symmetry was looked for, except any that an order of spins or orbitals brings, so the crystal may be unstable against one.", "The values with spin–orbit coupling rest on a further run, with no atom moved. All the others leave it out. In our tests on six compounds, our DFT code and VASP differed by 0.01 eV per atom on average in the coupling's effect on the formation energy.", "The hull is built from a list of measured and predicted phases of these elements, in the same method. Most of those were relaxed by a learned potential and then loosely by DFT, which in a few left the potential's cell as it was.", "In our tests the cohesive energies of 22 transition metals missed by 0.4 eV per atom on average, and a compound carries its elements' errors in proportion.", "The states at the Fermi level are averaged over about 0.1 eV.", "A label such as Pt1 counts that element's sites, in the structure's order.", "The formation energy is relative to bcc Nb, fcc Pt and hcp Be.", "Our list of phases has no other structure of this formula, so none was compared."], "values": {"formation_energy_eV_per_atom": -0.787, "energy_above_hull_meV_per_atom": 0, "cohesive_energy_eV_per_atom": 5.86, "band_gap_eV": 0.0, "states_at_fermi_level_per_eV_per_atom": 0.26, "unenhanced_sommerfeld_coefficient_mJ_per_K2_per_mol_of_atoms": 0.61, "density_g_per_cm3": 14.96, "volume_Å3_per_atom": 12.5, "magnetic_order": "none", "formation_energy_with_spin_orbit_eV_per_atom": -0.769, "band_gap_with_spin_orbit_eV": 0.0, "states_at_fermi_level_with_spin_orbit_per_eV_per_atom": 0.26, "dimensions_of_bonding": 3, "is_polar": false, "nearest_neighbours_Å": {"Pt–Be": 2.42, "Nb–Nb": 2.8}, "neighbours": {"Nb": "4 Nb at 2.80 Å and 8 Pt at 2.88 Å [cuboctahedron]", "Pt1": "4 Be at 2.42 Å, 5 Pt (4 at 2.80 and 1 at 2.88 Å) and 4 Nb at 2.88 Å", "Pt2": "8 Be (4 at 2.44 and 4 at 2.47 Å) and 6 Pt (4 at 2.80, 1 at 2.84 and 1 at 2.88 Å)", "Be1": "8 Pt at 2.44 Å and 4 Be at 2.80 Å", "Be2": "8 Pt (4 at 2.42 and 4 at 2.47 Å) and 4 Be at 2.80 Å"}, "shortest_distances_of_other_pairs_Å": {"Nb–Be": 3.48}, "lowest_mixture_of_other_formulas": [{"formula": "NbPt5Be4", "space_group": "P4/mmm", "share_of_atoms": 0.625, "formation_energy_eV_per_atom": -0.783, "structure_is_from": "Alexandria"}, {"formula": "NbPt3Be2", "space_group": "P4/mmm", "share_of_atoms": 0.375, "formation_energy_eV_per_atom": -0.79, "structure_is_from": "Alexandria"}], "energy_above_that_mixture_meV_per_atom": -1}, "structure": {"cell": {"a": 2.798, "c": 12.767}, "sites": [["Nb", "1a", 0, 0, 0], ["Pt", "2h", 0.5, 0.5, 0.1634], ["Pt", "2h", 0.5, 0.5, 0.3886], ["Be", "1b", 0, 0, 0.5], ["Be", "2g", 0, 0, 0.2727]], "relaxed_in": "r²SCAN", "before_relaxation": {"source": "a guess, made by putting other elements into another crystal's structure, and relaxing or resizing it with learned potentials", "space_group": "P4/mmm", "cell": {"a": 2.816, "c": 12.683}, "sites": [["Nb", "1a", 0, 0, 0], ["Pt", "2h", 0.5, 0.5, 0.163], ["Pt", "2h", 0.5, 0.5, 0.3883], ["Be", "1b", 0, 0, 0.5], ["Be", "2g", 0, 0, 0.2737]]}}, "notes_on_the_results": {"notes": ["The relaxed crystal is itself among the listed phases, one built by analogy with a form of NbPt₄Zn₃.", "No lower state came from starting with parallel or opposed spins."]}, "run_times": {"relaxation_and_ground_state": ["The learned potential PET-MAD, first guess at the structure, which DFT may not use (8 atoms): 9 s on 4 vCPUs (Intel Xeon).", "Our DFT code, r²SCAN single point, 11 runs: from 4 s (8 atoms, 324 k-points, light settings) to 11 s (16 atoms, 200 k-points, spin-polarised, light settings) on 4 vCPUs (AMD EPYC), summing to 69 s.", "Our DFT code, r²SCAN single point (16 atoms, 200 k-points, spin-polarised, light settings): 18 s on 16 vCPUs (Intel Xeon).", "Our DFT code, r²SCAN relaxation (8 atoms, 507 k-points, 5 steps): 7 s on 4 vCPUs (AMD EPYC).", "Our DFT code, r²SCAN single point with band energies (8 atoms, 484 k-points, bands at 223 k-points): 8 s on 4 vCPUs (AMD EPYC).", "Our DFT code, r²SCAN single point with density of states (8 atoms, 363 k-points, 2,904-point k-mesh for the density of states): 6 s on 4 vCPUs (AMD EPYC).", "Our DFT code, r²SCAN+SOC single point with density of states (8 atoms, 363 k-points, 2,904-point k-mesh for the density of states): 19 s on 16 vCPUs (Intel Xeon).", "Together these used 16 vCPU-minutes."]}}